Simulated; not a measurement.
{"formula": "GeAsSe", "space_group": "Pnna", "property": "a dopant's or impurity's charge states, levels and formation energy", "of": {"defect": "I on Se's site"}, "series": ["Guests on Se's site in GeAsSe (Pnna)", "I on Se's site in different crystals"], "results": {"r²SCAN+rVV10": {"method": {"name": "r²SCAN+rVV10 supercell at one k-point, searched from several starting structures in PBEsol, corrected for its size, and set against HSE06's band edges, with the energies of the states that are stable or nearly so from a larger supercell of 96 atoms", "program": "VASP 6.6.1 for the supercells and the alignment of the band edges, and our DFT code for the host's permittivities, gap in HSE06 and competing phases, with our own scripts for the search, the relaxations and the size correction", "known_error": "As it's run here, 16 levels of single donors were 0.12 eV from measured ones on average, or 39% of their mean depth. It gave no value for 4 more, which may be the harder ones. The tests of the method as it's run here weren't blind: the calculation, and our rules for which values count, were refined after results on those cases had been seen, though nothing was fitted to them. With earlier builds and no larger supercell, a blind test missed our pass mark on 20 donors, whose depths were 0.15 eV from measured ones on average (75% of the mean depth). Formation energies were checked only for 8 interstitial 3d metals in Si, and were 0.43 eV (16%) from measured ones on average, and mostly too low.", "formation_energies": "They are VASP's, all lowered by 0.02 eV, which is our DFT code's difference from it on single points at a charge of +1, each with its own elements. That is because VASP's PAW files here are lighter."}, "values": {"host_band_gap_in_HSE06_eV": 2.27, "stable_charges": [1, -1], "further_charges_may_be_stable": true, "transition_levels": [{"charges": "+1/-1", "above_valence_band_eV": 1.56, "below_conduction_band_eV": 0.71}], "formation_energy_with_fermi_level_at_valence_band_top_eV": {"+1": 0.45, "0": 2.08, "-1": 3.57}, "formation_energy_with_fermi_level_in_mid_gap_eV": 1.59, "growth_for_these_energies": {"favours_the_defect": "most", "chemical_potentials_from_elements_at_0_K_eV": {"I": -1.06, "Se": -0.5}, "in_equilibrium_with": ["I₂ gas at 1000 K and 1 bar", "solid GeAs from the Materials Project"]}, "capture_of_a_carrier": {"charge_before": -1, "captures": "hole", "zero_phonon_line_eV": 1.48, "relaxation_energy_eV": 0.29, "mean_phonon_energy_meV": 16, "huang_rhys_factor": 17.3, "classical_barrier_to_nonradiative_capture_eV": 1.26, "emission_peak_if_radiative_eV": 1.2, "emission_width_at_300_K_eV": 0.29}}, "bader_charges": {"method": "Bader's partition of r²SCAN+rVV10's density in our DFT code, on VASP's structures and spins, in units of e. They are usually much smaller than formal charges.", "by_the_cell's_charge": {"+1": {"guest": -0.18, "atom_that_it_replaces": -0.55, "nearest_neighbours": [{"element": "Ge", "count": 2, "mean_charge": 0.66, "in_the_perfect_crystal": 0.71}]}, "−1": {"guest": -0.29, "atom_that_it_replaces": -0.55, "nearest_neighbours": [{"element": "Ge", "count": 1, "mean_charge": 0.68, "in_the_perfect_crystal": 0.72}]}}}, "second_code": {"method": "Our DFT code repeated the stable states in r²SCAN+rVV10 as single points on VASP's structures and spins, with its own PAW files and its own energies of the elements. It then searched each for a lower electronic state, with the spin free and the atoms held. The structures, the band edges, any change in a larger supercell and any hydrogen-like estimate are taken from the first calculation, so those aren't checked.", "levels_above_valence_band": {"(+1/−1)": {"VASP_eV": 1.56, "dft_eV": 1.57, "difference_as_percent_of_the_gap": 0.4}}, "formation_energy_from_the_elements_in_mid_gap": {"VASP_eV": 1.04, "dft_eV": 1.02, "difference_as_percent": -1.8}, "search_by_charge": {"+1": "It found no state more than 0.05 eV lower.", "−1": "It found no state more than 0.05 eV lower."}}, "g0w0": {"method": "Our DFT code ran G₀W₀ from r²SCAN, without spin–orbit coupling, on the host's own cell, with a k-mesh of 3×2×2, and on the defect's closed shells, with the supercell's 48 sites and one k-point. A closed shell's quasiparticle gives the level with the atoms held, and our own code corrects that for the cell's size, taking its charge as a point. VASP's energy of the relaxation that follows is added where an electron leaves, and subtracted where one arrives. A level that takes several electrons at once is the mean of its steps. These levels weren't converged in the cell's size or checked against measurements, and a d or f level can depend strongly on the functional from which G₀W₀ starts.", "host's_gap_eV": 2.42, "levels": {"(+1/−1)": {"r²SCAN+rVV10's_level_as_percent_of_HSE06's_gap": 69, "G₀W₀'s_level_above_its_valence_band_eV": 1.7, "as_percent_of_its_gap": 70, "steps": [{"from_charge": 1, "to_charge": 0, "G₀W₀'s_level_with_the_atoms_held_eV": 2.08, "r²SCAN+rVV10's_relaxation_energy_eV": 0.32, "change_in_a_larger_supercell_eV": 0.03}, {"from_charge": -1, "to_charge": 0, "G₀W₀'s_level_with_the_atoms_held_eV": 1.27, "r²SCAN+rVV10's_relaxation_energy_eV": 0.28, "change_in_a_larger_supercell_eV": 0.05}]}}}}, "HSE06": {"method": {"name": "HSE06 supercell at one k-point, with the atoms relaxed from where r²SCAN+rVV10 left them after a search in PBEsol, and corrected for its size, with r²SCAN+rVV10's changes of energy in a larger supercell of 96 atoms", "program": "Our DFT code, after the semilocal runs in VASP 6.6.1, with our own scripts for the search, the relaxations and the size correction", "known_error": "As it's run here, 19 levels of single donors were 0.10 eV from measured ones on average, or 32% of their mean depth. It gave no value for 1 more, which may be the harder ones. The tests of the method as it's run here weren't blind: the calculation, and our rules for which values count, were refined after results on those cases had been seen, though nothing was fitted to them. With an earlier build of VASP, no larger supercell and the atoms held, a blind test missed our pass mark on 20 donors, whose depths were 0.13 eV from measured ones on average (59% of the mean depth)."}, "values": {"host_band_gap_eV": 2.29, "stable_charges": [1, -1], "transition_levels": [{"charges": "+1/-1", "above_valence_band_eV": 1.62, "below_conduction_band_eV": 0.66}]}}, "DD-RSH-CAM": {"method": {"name": "DD-RSH-CAM supercell at one k-point, with the atoms relaxed from where r²SCAN+rVV10 left them after a search in PBEsol, and corrected for its size, with r²SCAN+rVV10's changes of energy in a larger supercell of 96 atoms", "program": "Our DFT code, after the semilocal runs in VASP 6.6.1, with our own scripts for the search, the relaxations and the size correction", "known_error": "As it's run here, 20 levels of single donors were 0.15 eV from measured ones on average, or 50% of their mean depth, and mostly too deep. The tests of the method as it's run here weren't blind: the calculation, and our rules for which values count, were refined after results on those cases had been seen, though nothing was fitted to them. With an earlier build of VASP, no larger supercell and the atoms held, a blind test missed our pass mark on 17 donors, whose depths were 0.19 eV from measured ones on average (79% of the mean depth)."}, "values": {"host_band_gap_eV": 2.46, "stable_charges": [1, -1], "transition_levels": [{"charges": "+1/-1", "above_valence_band_eV": 1.7, "below_conduction_band_eV": 0.76}]}}}, "agreement": "The functionals r²SCAN+rVV10, HSE06 and DD-RSH-CAM agree that this defect can turn positive (a donor level) or negative (an acceptor level), and that it is stable at a charge of +1 and −1. A level counts here however deep it is, and needn't dope the crystal. Further charges may be stable in r²SCAN+rVV10. The one level that can be compared is (+1/−1): r²SCAN+rVV10, HSE06 and DD-RSH-CAM put it 69%, 71% and 69% of the way up their gaps, and differ by 2% of the gap. These results aren't independent: the hybrids start from r²SCAN+rVV10's structures and spins, or from each other's, and try no other charge, and r²SCAN+rVV10 takes HSE06's band edges.", "formation_energy_from_the_elements_in_mid_gap": {"about": "The guest comes from its element at 0 K, and any atom that it replaces returns to its own, so no compound limits their chemical potentials. The Fermi level is in the middle of HSE06's gap, and each method has its own lowest charge there. The elements have r²SCAN's structures and magnetic orders in each method, but for weak moments and moves worth under 0.05 eV, and any change that r²SCAN found in a larger supercell is added in each. Unless it's noted otherwise, the r²SCAN and rev-vdW-DF2 values are VASP's, shifted by our DFT code's difference from it on single points in r²SCAN. The HSE06 value comes from the same code and supercells as its levels, with no dispersion forces. The rev-vdW-DF2 value comes from single points in VASP on r²SCAN's structures and spins, at each charge within 0.5 eV of the lowest in r²SCAN. HSE06's and rev-vdW-DF2's formation energies haven't been checked against measurements.", "r²SCAN+rVV10": {"program": "VASP, shifted towards our DFT code", "charge": 1, "energy_eV": 1.02}, "HSE06": {"program": "our DFT code", "charge": 1, "energy_eV": 1.08, "by_charge_with_fermi_level_at_valence_band_top_eV": {"+1": -0.07, "−1": 3.18}}, "rev-vdW-DF2": {"program": "VASP, shifted towards our DFT code", "charge": 1, "energy_eV": 0.8}, "agreement": {"on_the_sign": "they agree", "spread_eV": 0.28, "spread_as_percent_of_the_mean_size": 29}}, "explaining_quantities": {"about": "These are for the first supercell, and the charges that came out stable, except those whose energy is only an estimate. Each functional relaxes from the last one's structure, and stops once it's predicted to gain under 8 meV more (16 in r²SCAN, after its first step), so distances may be a few hundredths of an Å off its own minimum, or still the last one's. One k-point can split bonds that should be equal, by as much as 6% for a soft centre in a narrow gap, and so a splitting of that size doesn't show a real distortion. A guest's move off its site may be false too. Orbitals are Kohn–Sham ones at the supercell's one k-point, which misses the band edges, and count from that functional's own valence-band top with no correction for the cell's charge, so they aren't transition levels. The nearest atoms needn't all be bonded.", "host_band_edges_on_r²SCAN+rVV10's_structure_with_the_mean_potentials_aligned": {"r²SCAN+rVV10": {"valence_band_top_eV": 0.0, "conduction_band_bottom_eV": 1.8}, "HSE06": {"valence_band_top_eV": -0.23, "conduction_band_bottom_eV": 2.04}}, "host_static_permittivity_in_r²SCAN_principal_values": [7.4, 12.0, 12.9], "r²SCAN+rVV10": {"moments_and_shares": "within VASP's atomic spheres", "nearest_atoms_of_the_replaced_atom_Å": {"Ge": [2.36, 2.39]}, "by_charge": {"+1": {"nearest_atoms_Å": {"Ge": [2.63, 2.73]}, "guest_off_its_site_Å": 0.14, "largest_move_of_a_host_atom_Å": 0.26, "the_cell's_moment_μB": 0, "highest_filled_orbital": {"eV": -0.12, "percent_on_the_guest": 1}, "lowest_empty_orbital": {"eV": 1.73, "percent_on_the_guest": 11}}, "-1": {"nearest_atoms_Å": {"Ge": [2.55], "As": [3.42]}, "guest_off_its_site_Å": 0.21, "largest_move_of_a_host_atom_Å": 1.59, "the_cell's_moment_μB": 0, "highest_filled_orbital": {"eV": 0.89, "percent_on_the_guest": 1}, "lowest_empty_orbital": {"eV": 1.98, "percent_on_the_guest": 1}}}}, "HSE06": {"moments_and_shares": "Hirshfeld's and Voronoi's, in our DFT code", "nearest_atoms_of_the_replaced_atom_Å": {"Ge": [2.36, 2.38]}, "by_charge": {"+1": {"nearest_atoms_Å": {"Ge": [2.62, 2.7]}, "guest_off_its_site_Å": 0.12, "largest_move_of_a_host_atom_Å": 0.27, "the_cell's_moment_μB": 0, "highest_filled_orbital": {"eV": -0.15, "percent_on_the_guest": 0}, "lowest_empty_orbital": {"eV": 2.22, "percent_on_the_guest": 9}}, "-1": {"nearest_atoms_Å": {"Ge": [2.54], "As": [3.38]}, "guest_off_its_site_Å": 0.21, "largest_move_of_a_host_atom_Å": 1.61, "the_cell's_moment_μB": 0, "highest_filled_orbital": {"eV": 0.96, "percent_on_the_guest": 1}, "lowest_empty_orbital": {"eV": 2.5, "percent_on_the_guest": 1}}}}, "DD-RSH-CAM": {"moments_and_shares": "Hirshfeld's and Voronoi's, in our DFT code", "nearest_atoms_of_the_replaced_atom_Å": {"Ge": [2.36, 2.38]}, "by_charge": {"+1": {"nearest_atoms_Å": {"Ge": [2.62, 2.7]}, "guest_off_its_site_Å": 0.13, "largest_move_of_a_host_atom_Å": 0.27, "the_cell's_moment_μB": 0, "highest_filled_orbital": {"eV": -0.17, "percent_on_the_guest": 0}, "lowest_empty_orbital": {"eV": 2.38, "percent_on_the_guest": 9}}, "-1": {"nearest_atoms_Å": {"Ge": [2.55], "As": [3.37]}, "guest_off_its_site_Å": 0.22, "largest_move_of_a_host_atom_Å": 1.61, "the_cell's_moment_μB": 0, "highest_filled_orbital": {"eV": 0.96, "percent_on_the_guest": 1}, "lowest_empty_orbital": {"eV": 2.65, "percent_on_the_guest": 1}}}}}, "structure": {"host": {"relaxed_in": "r²SCAN+rVV10", "relaxed_by": "our DFT code", "cell": {"a": 5.086, "b": 10.189, "c": 11.909}, "sites": [["Ge", "4c", 0.25, 0, 0.2344], ["Ge", "4d", 0.7054, 0.25, 0.25], ["As", "8e", 0.0785, 0.5855, 0.8689], ["Se", "8e", 0.0714, 0.6565, 0.3899]], "starting_structure": "a measured one from the Crystallography Open Database"}, "defect_in_r²SCAN+rVV10": {"supercell_vectors_Å": [[10.172, 0.0, 0.0], [0.0, 10.189, 0.0], [0.0, 0.0, 11.909]], "the_16_nearest_atoms_from_the_guest_by_charge_Å": {"+1": [["Ge", 1.05, -1.66, -1.75], ["Ge", -1.51, 1.12, -1.97], ["Se", -2.59, 0.04, 2.51], ["Se", 2.6, 0.1, 2.52], ["Se", 1.88, -3.16, -0.15], ["As", -2.47, 2.7, -0.36], ["As", 2.63, 2.64, -0.37], ["As", 0.09, 2.74, 2.78], ["Se", 0.12, 1.91, -3.47], ["Se", -0.71, -3.12, 2.53], ["As", -0.71, -2.43, -3.26], ["As", -2.48, -0.72, -3.27], ["Ge", 0.98, 3.56, -1.98], ["Ge", 3.77, 0.99, -1.81], ["As", 2.72, -0.69, -3.28], ["Se", -3.16, -3.11, -0.1]], "-1": [["Ge", 1.04, -1.61, -1.68], ["As", -2.34, 2.4, -0.7], ["Se", -2.46, -0.01, 2.47], ["Se", 2.71, 0.01, 2.48], ["Se", 1.92, -3.18, -0.16], ["As", 0.15, 2.63, 2.68], ["As", 2.71, 2.62, -0.31], ["Se", 0.56, 1.62, -3.45], ["Ge", -1.89, 1.64, -3.15], ["Se", -0.61, -3.18, 2.48], ["Ge", 1.08, 3.41, -2.0], ["As", -0.58, -2.51, -3.29], ["As", -2.36, -0.87, -3.45], ["Ge", 3.79, 0.96, -1.78], ["As", 2.75, -0.74, -3.22], ["As", -0.7, 4.24, -0.5]]}}}, "notes": {"on all the methods": ["Charges from +1 to −1 were calculated, in a supercell of 48 atoms whose images lie 10.2 Å apart. There, at one mean-value k-point, away from Γ, VASP relaxed 45 defect structures with PBEsol, and then, with r²SCAN+rVV10, the best at each charge that the defect held. A relaxation stops, often at its first step in the second functional, once it is predicted to gain under 4 meV more in the first or 8 meV in the second (16 after its first step), and that gain is counted. One that runs out of steps may have up to 50 meV left. The size correction (after Kumagai and Oba) uses a static permittivity of 7.4 to 12.9 by axis. Of the structures in PBEsol, 28 began from random distortions, at charges of +1, 0 and −1. Where PBEsol left other forms near the best there, the lowest few were relaxed in r²SCAN+rVV10 too. Last, four in PBEsol began from the best structure of a nearby charge. That stage found no clearly lower state that is counted. Since the first supercell's size can decide between close structures, one more of them, at a charge of +1, was relaxed in r²SCAN+rVV10 in a larger one too. No clearly lower state came of that.", "Only the nearest neighbours are listed, so longer bonds may be left out.", "Every value leaves out spin–orbit coupling, which in r²SCAN+rVV10 narrows the host's gap by 0.02 eV (1%).", "The host was relaxed with its symmetry kept. On a coarser k-mesh that both codes took, VASP's gap with the supercell's PAW files differs from our DFT code's in HSE06 by −0.019 eV (−0.8%), and in DD-RSH-CAM by −0.036 eV (−1.5%).", "DD-RSH-CAM's share of exact exchange comes from the electronic permittivity in r²SCAN, and wasn't made self-consistent. Fitted to the screening in the random-phase approximation on r²SCAN's bands, its inverse range is 1.19 Å⁻¹.", "The search can still miss a lower structure. In 91 settled defects of a random sample, twelve further random starting structures at each charge that they held lowered the least energy at some Fermi level by over 0.1 eV in 11, in r²SCAN's first supercell. The median of those falls was 0.4 eV (17% of the gap), and the largest 1.9 eV. Counting unstable charges too, 27 of 424 states fell by over 0.1 eV. This record's values include no such further random structures.", "To scale any error here, 0.1 eV is 4.4% of this crystal's gap in HSE06. The tests and other runs of ours that the methods' notes cite mostly used earlier builds of the programs."], "on r²SCAN+rVV10": ["Aligned by the mean electrostatic potential, HSE06's valence-band top lies 0.23 eV below r²SCAN+rVV10's, and its conduction-band bottom 0.24 eV above r²SCAN+rVV10's, whose gap is 1.80 eV with the supercell's settings. Unless it is said below, a deep level stays put while those edges move, so its depth changes by that edge's shift.", "With r²SCAN+rVV10, VASP also relaxed the states that are stable or nearly so in a larger supercell, of 96 atoms whose images lie 14.4 Å apart, and corrected them likewise. That changed their energies by 0.00 eV at +1, +0.03 eV at 0 and +0.08 eV at −1. The results include those changes, while the structures and the relaxation that follows a capture are the first cell's. Any other charge takes the change of the nearest one that was repeated. Counting from the valence-band top, the first cell alone gave (+1/−1) at 1.52 eV.", "The level (+1/−1) takes more than one electron at once, but there the charge 0 lies 0.07 eV higher, so near that a negative U isn't shown.", "At a charge of +1, it has 2 Ge at 2.63 to 2.73 Å, where Se had 2 Ge at 2.37 Å. At a charge of −1, it has 1 Ge at 2.55 Å, where Se had 2 Ge at 2.37 Å (of which 1 Ge is now 4.02 Å away), and one Ge atom has moved 1.6 Å away from the defect's site.", "At a charge of −1 the defect can capture a hole from the valence-band top, which frees 1.48 eV. The atoms then move, by 4.2 amu^½ Å in mass-weighted distance, and give 0.29 eV to phonons, so the emission peaks at 1.20 eV. Of that relaxation, 0.03 eV is the correction for the cell's size, mostly for the ions' polarisation beyond it. The motion and its forces are only those within the cell. By the forces that set off that motion, the phonons' mean energy is 16 meV, and so the Huang–Rhys factor is 17. That makes the band 0.16 eV wide at half its height in the cold, and 0.29 eV at 300 K. The two states' parabolas cross 1.3 eV up, which is the classical barrier to capture without light. Any error in HSE06's gap passes into these energies. This capture is at the level (0/−1), 1.48 eV above the valence-band top and 0.78 eV below the conduction-band bottom. That isn't among the levels above, since the state at a charge of 0 misses being stable by 0.07 eV where it comes nearest. In that state, with one unpaired electron and 38% of the atoms' spin on one Ge, it has 1 Ge at 2.54 Å, where Se had 2 Ge at 2.37 Å (of which 1 Ge is now 3.69 Å away), and one Ge atom has moved 1.3 Å away from the defect's site. Stiff modes rule the phonons' mean energy, so the Huang–Rhys factor is a lower bound. In our tests of an earlier version of this method in GaN, emission peaks were 0.15 to 0.9 eV too low, or 4 to 26% of its gap.", "I₂ is taken as no richer than at 1000 K and 1 bar, and all else is at 0 K.", "The chemical potentials rest on energies at 0 K in r²SCAN+rVV10, by our DFT code, of the elements, the host and any competing phases, each relaxed within its symmetry and searched for lower magnetic states in small cells. Those phases were picked from lists of known and predicted crystals by earlier calculations and learned potentials' estimates, so one may have been missed. Unmeasured cells that seem to be only the host with a little of the guest weren't counted."], "on HSE06": ["Our DFT code then relaxed the perfect cell and three of the defect's structures in HSE06, on the same lattice but without dispersion forces. The perfect cell's atoms moved by up to 0.03 Å, which gained 0.04 eV, and the defect's structures were given the same moves beforehand. The valence-band top and the gap of 2.29 eV are HSE06's by our DFT code for the crystal's own cell, whose atoms were relaxed likewise, but on a k-mesh and with its symmetry kept. That widened the gap by 0.02 eV.", "At each structure's end our DFT code searched for a lower electronic state, with the net spin free. The atoms were held in that search, so it can miss a state that is lower only once they have moved. For the states that count it found none more than 0.03 eV lower.", "With r²SCAN+rVV10, VASP also relaxed the states that are stable or nearly so in a larger supercell, of 96 atoms whose images lie 14.4 Å apart, and corrected them likewise. That changed their energies by 0.00 eV at +1, +0.03 eV at 0 and +0.08 eV at −1. HSE06 wasn't run in that cell, and its energies at those charges are given the same changes. Any other charge takes the change of the nearest one that was repeated.", "As the Fermi level rises through the gap, the defect's charge goes from +1 to −1. (+1/−1) lies 1.62 eV above the valence-band top and 0.66 eV below the conduction-band bottom. It takes more than one electron at once (negative U), and there the charge 0 lies 0.10 eV higher.", "Counting from the valence-band top, the study from r²SCAN+rVV10's energies, in HSE06's gap of 2.27 eV on r²SCAN's structure, has (+1/−1) at 1.56 eV.", "At a charge of +1, it has 2 Ge at 2.62 to 2.70 Å, where Se had 2 Ge at 2.36 Å. At a charge of −1, it has 1 Ge at 2.54 Å, where Se had 2 Ge at 2.36 Å (of which 1 Ge is now 4.02 Å away), and one Ge atom has moved 1.6 Å away from the defect's site.", "The defect's own relaxation in HSE06 gained 0.02 eV at +1, 0.01 eV at 0 and 0.02 eV at −1.", "The following capture's numbers are only for information, and aren't settled, since one of its two states isn't counted as stable. At a charge of −1 the defect can capture a hole from the valence-band top, which frees 1.52 eV. The atoms then move, by 4.7 amu^½ Å in mass-weighted distance, and give 0.32 eV to phonons, so the emission peaks at 1.20 eV. Of that relaxation, 0.04 eV is the correction for the cell's size, mostly for the ions' polarisation beyond it. The motion and its forces are only those within the cell. By the forces that set off that motion, the phonons' mean energy is 17 meV, and so the Huang–Rhys factor is 20. That makes the band 0.17 eV wide at half its height in the cold, and 0.31 eV at 300 K. The two states' parabolas cross 1.1 eV up, which is the classical barrier to capture without light. Any error in HSE06's gap passes into these energies. This capture is at the level (0/−1), 1.52 eV above the valence-band top and 0.77 eV below the conduction-band bottom. That isn't among the levels above, since the state at a charge of 0 misses being stable by 0.10 eV where it comes nearest. In that state, with one unpaired electron and 48% of the atoms' spin on one Ge and one As, it has 1 Ge at 2.54 Å, where Se had 2 Ge at 2.36 Å (of which 1 Ge is now 3.63 Å away), and one Ge atom has moved 1.3 Å away from the defect's site."], "on DD-RSH-CAM": ["Our DFT code then relaxed the perfect cell and three of the defect's structures in DD-RSH-CAM, on the same lattice but without dispersion forces. The perfect cell's atoms moved by up to 0.02 Å, which gained 0.03 eV, and the defect's structures were given the same moves beforehand. The valence-band top and the gap of 2.46 eV are DD-RSH-CAM's by our DFT code for the crystal's own cell, whose atoms were relaxed likewise, but on a k-mesh and with its symmetry kept. That widened the gap by 0.01 eV. DD-RSH-CAM's share of exact exchange falls from 100% at short range to 12% at long range, which is the inverse of the crystal's electronic permittivity, and is half way between at 0.4 Å.", "At each structure's end our DFT code searched for a lower electronic state, with the net spin free. The atoms were held in that search, so it can miss a state that is lower only once they have moved. For the states that count it found none more than 0.03 eV lower.", "With r²SCAN+rVV10, VASP also relaxed the states that are stable or nearly so in a larger supercell, of 96 atoms whose images lie 14.4 Å apart, and corrected them likewise. That changed their energies by 0.00 eV at +1, +0.03 eV at 0 and +0.08 eV at −1. DD-RSH-CAM wasn't run in that cell, and its energies at those charges are given the same changes. Any other charge takes the change of the nearest one that was repeated.", "As the Fermi level rises through the gap, the defect's charge goes from +1 to −1. (+1/−1) lies 1.70 eV above the valence-band top and 0.76 eV below the conduction-band bottom. It takes more than one electron at once (negative U), and there the charge 0 lies 0.10 eV higher.", "Counting from the valence-band top, the study from r²SCAN+rVV10's energies, in HSE06's gap of 2.3 eV, has (+1/−1) at 1.56 eV. That puts (+1/−1) 0.71 eV below HSE06's conduction-band bottom.", "At a charge of +1, it has 2 Ge at 2.62 to 2.70 Å, where Se had 2 Ge at 2.36 Å. At a charge of −1, it has 1 Ge at 2.55 Å, where Se had 2 Ge at 2.36 Å (of which 1 Ge is now 4.02 Å away), and one Ge atom has moved 1.6 Å away from the defect's site.", "The defect's own relaxation in DD-RSH-CAM gained 0.02 eV at +1, 0.01 eV at 0 and 0.02 eV at −1.", "The following capture's numbers are only for information, and aren't settled, since one of its two states isn't counted as stable. At a charge of −1 the defect can capture a hole from the valence-band top, which frees 1.60 eV. The atoms then move, by 4.7 amu^½ Å in mass-weighted distance, and give 0.32 eV to phonons, so the emission peaks at 1.28 eV. Of that relaxation, 0.04 eV is the correction for the cell's size, mostly for the ions' polarisation beyond it. The motion and its forces are only those within the cell. By the forces that set off that motion, the phonons' mean energy is 17 meV, and so the Huang–Rhys factor is 20. That makes the band 0.17 eV wide at half its height in the cold, and 0.31 eV at 300 K. The two states' parabolas cross 1.3 eV up, which is the classical barrier to capture without light. Any error in DD-RSH-CAM's gap passes into these energies. This capture is at the level (0/−1), 1.60 eV above the valence-band top and 0.86 eV below the conduction-band bottom. That isn't among the levels above, since the state at a charge of 0 misses being stable by 0.10 eV where it comes nearest. In that state, with one unpaired electron and 34% of the atoms' spin on one Ge, it has 1 Ge at 2.54 Å, where Se had 2 Ge at 2.36 Å (of which 1 Ge is now 3.63 Å away), and one Ge atom has moved 1.3 Å away from the defect's site."]}, "run_times": ["HSE06 single point, with a search for lower states, in our DFT code, 2 runs (48 atoms): 125 to 154 s each on 8 vCPUs (AMD EPYC).", "HSE06 relaxation, with a search for lower states, in our DFT code (48 atoms): 120 s on 8 vCPUs (AMD EPYC).", "HSE06 band edges of the host in our DFT code (24 atoms): 22 s on 16 vCPUs (AMD EPYC).", "HSE06 relaxation of the host's own cell in our DFT code (24 atoms): 262 s on 8 vCPUs (Intel Xeon).", "HSE06 band edges of the host in our DFT code (24 atoms): 145 s on 8 vCPUs (Intel Xeon).", "HSE06 relaxation, with a search for lower states, in our DFT code, 3 runs (48 atoms): 12 to 16 s each on one H200.", "DD-RSH-CAM single point, with a search for lower states, in our DFT code, 2 runs (48 atoms): 179 to 219 s each on 8 vCPUs (AMD EPYC).", "DD-RSH-CAM relaxation, with a search for lower states, in our DFT code (48 atoms): 178 s on 8 vCPUs (AMD EPYC).", "DD-RSH-CAM band edges of the host in our DFT code (24 atoms): 45 s on 16 vCPUs (AMD EPYC).", "DD-RSH-CAM relaxation of the host's own cell in our DFT code (24 atoms): 362 s on 8 vCPUs (Intel Xeon).", "DD-RSH-CAM band edges of the host in our DFT code (24 atoms): 157 s on 8 vCPUs (Intel Xeon).", "DD-RSH-CAM relaxation, with a search for lower states, in our DFT code, 3 runs (48 atoms): 18 to 45 s each on one H200.", "HSE06 single point of a reference in our DFT code, 2 runs (3 to 4 atoms): 17 s each on 8 vCPUs (AMD EPYC).", "r²SCAN+rVV10 single point, with a search for lower states, in our DFT code, 3 runs (48 atoms): 36 to 81 s each on 8 vCPUs (AMD EPYC, Intel Xeon).", "r²SCAN+rVV10 single point of a reference in our DFT code, 2 runs (3 to 4 atoms): 3 to 4 s each on 8 vCPUs (AMD EPYC).", "G₀W₀ of the host in our DFT code (24 atoms): 38 s on 16 vCPUs (AMD EPYC).", "G₀W₀ of a doped supercell in our DFT code, 2 runs (48 atoms): 117 to 123 s each on 16 vCPUs (AMD EPYC)."]}